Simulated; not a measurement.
{"property": "formation energy and charge levels of a defect in a 2D semiconductor or insulator", "host": "monolayer InSe (GaSe type)", "formula": "InSe", "defect": "a vacancy on a site of In beside an adatom of H", "symbol": "v_In–H_ad", "series": ["Atoms on a site of In, beside an adatom of H, in monolayer InSe, with what is put in changing", "Monolayers with a vacancy on the site of a cation beside H as an adatom, with the host changing"], "method": "Plane-wave PAW DFT in our DFT code, on a free-standing monolayer that repeats only in its plane, with no symmetry and no vibrations. r²SCAN+rVV10 made 106 rough relaxations in a cell of 36 sites at one k-point, from different sites, remade bonds, random moves and net spins, and from the lowest neutral shapes among 120 relaxations in the learned potential PET-MAD and in another. r²SCAN+rVV10 relaxed the lowest few at each charge in the main cell of 144 sites at Γ, and HSE06, which has no dispersion here, relaxed the lowest few of those, and each charge's shape at the next. r²SCAN+rVV10 also tried HSE06's lowest. rev-vdW-DF2 relaxed only r²SCAN+rVV10's lowest, or failing that HSE06's. Each of these three functionals has its own lattice, which is held. Forces were brought under 0.025 eV/Å. The charges from −2 to +2 were tried. The screened hybrid is a single point on HSE06's structure. It is r²SCAN with a share of exact exchange that follows the sheet's calculated screening, from 14% at short range to 100% at long range. Spin–orbit coupling is only in the values that name it, which are single points with any moment along the normal. Each listed charge's lowest state in the main cell was tested by our DFT code's search for lower electronic states. A charged cell is corrected to a lone defect by our own form of the dielectric-slab correction (after Komsa and others, Phys. Rev. X 4, 031044), with r²SCAN+rVV10's static polarisabilities and the far atoms' potentials.", "lab_check_and_known_error": "This kind missed its lab check for levels, sites and ionisation energies, and passed it for the type of doping. The levels were measured by tunnelling in Mo and W dichalcogenides on substrates, while these sheets are free, and are themselves uncertain by 0.1 to 0.35 eV. With spin–orbit shifts added, HSE06's one-electron levels missed 21 measured depths by 0.30 eV on average (14% of the gap, against a mark of 10%), mostly by being shallower, and ordered 87% of clearly different pairs rightly. Its charge transition levels missed 12 by 0.29 eV (15%), the screened hybrid's by 0.27 (14%), and both ordered only 55% rightly. HSE06 had the measured type of doping in 24 of 26 cases, and the site, shape or spin in 10 of 14, some of them measured on thicker crystals, and two hosts' ionisation energies missed by 3% on average. Before doubtful measurements were set aside those were 25 of 29, 10 of 15 and, for three hosts, 6%. No formation energy was checked against a measurement. In r²SCAN+rVV10, and mostly in Mo and W dichalcogenides, a cell about twice as large moved formation energies and levels by 0.02 eV on average (under 1% of the mean energy or gap), though a shallow carrier's can move by 0.2. In that functional VASP repeated 49 formation energies to 0.02 eV on average (0.7% of their mean size), and 99 levels to under 0.01 eV (0.3% of the gap). In 59 cases from across this kind, a search with three times the starts found an HSE06 state that was over 0.1 eV lower (4% of a typical gap) at 10 of 195 charges, by up to 0.85 eV, though at none in a Mo or W dichalcogenide.", "definitions": "A defect counts as named while its guests stay near their sites and no other atom leaves its own by most of a bond. Other defects of the same atoms, such as swaps, weren't searched in full. Charge transition levels are thermodynamic, between the lowest shapes and spins found at each charge, and include the weakly screened energy of charging a sheet in vacuum. Of the band gaps, only the screened hybrid's and G₀W₀'s have that energy too, so a level just beyond another method's edge (a negative depth) can be inside a free sheet's gap. The screened hybrid's depths can be a few tenths of an eV too large, as its gap is mostly wider than G₀W₀'s and lacks spin–orbit coupling. A substrate or a dielectric would narrow the gap, and make donors and acceptors shallower. A carrier spreads over the cell if its mean weight on the outer half of the atoms is over 60% of that on all. A charge that is only such a carrier isn't counted, and a method that doesn't hold a charge has no value for its levels. A defect that is positive at mid-gap acts as a donor, and one that is negative as an acceptor, while a neutral one may still be a deep trap. There two charges are given where a level lies within 0.1 eV, and a neutral defect's spread carrier counts as given up. The screening length is 2π times the in-plane polarisability. One-electron levels are Kohn–Sham eigenvalues above that method's valence band, aligned by the far atoms with no charge correction. They're among the ten bands on either side of the last filled one, less those that spread over the cell. Without spin or spin–orbit coupling each holds two electrons. HSE06's solid reservoirs have r²SCAN+rVV10's cells, which are scaled to its own minimum unless they hold layers, chains or molecules. In a limit that is rich in one of the host's elements, the monolayer sets the other's, and no further compound is considered. A method in which the monolayer is unstable against its elements has no such limits. Heights count from the bent sheet, and nearest atoms are in Å from the defect's middle, with z along the normal. Moments are Hirshfeld's. A small v is a vacancy.", "notes": ["v_In–H_ad(+2) was 0.59 eV lower, in r²SCAN+rVV10's search, in a cell that had distorted as a whole, which isn't counted.", "v_In–H_ad(+2) bends or strains the whole cell, so its energy depends on the cell's size.", "v_In–H_ad(+1) is counted, in r²SCAN+rVV10 and the runs that start from it, with another shape. There: One Se lies 1.10 Å inwards and 0.48 Å sideways from a site of Se, with 3 In at 2.64, 2.69 and 2.84 Å. One Se lies 1.10 Å inwards and 0.48 Å sideways from a site of Se, with 3 In at 2.64, 2.70 and 2.83 Å. One H lies 1.04 Å beyond the sheet's outer plane of atoms, leaning from its nearest atom, with 1 Se at 1.47 Å. A site of In is empty, and around it In–Se is 4.41 Å, against 4.67 Å in the perfect sheet. The sheet bends by 0.3 Å across the cell.", "v_In–H_ad(0) is counted, in r²SCAN+rVV10 and the runs that start from it, with another shape. There: One H lies 1.02 Å beyond the sheet's outer plane of atoms, leaning from its nearest atom, with 1 Se at 1.47 Å. A site of In is empty, and around it Se–Se is 3.33 and 3.80 (×2) Å, against 4.01 Å in the perfect sheet. Of the host's atoms, these have drawn together: In–Se from 4.67 to 2.84 Å (×2). The sheet bends by 0.2 Å across the cell.", "v_In–H_ad(-1) is counted, in r²SCAN+rVV10 and the runs that start from it, with another shape. There: One H lies 0.99 Å beyond the sheet's outer plane of atoms, leaning from its nearest atom, with 1 Se at 1.47 Å. A site of In is empty, and around it Se–Se is 3.52 and 3.76 (×2) Å, against 4.01 Å in the perfect sheet."], "host_values": {"lattice_constants_Å": {"HSE06": [4.039], "r²SCAN+rVV10": [4.007], "rev-vdW-DF2": [4.049]}, "bonds_in_HSE06_Å": {"In–Se": [2.65], "In–In": [2.8]}, "band_gap_eV": {"HSE06": 2.27, "screened hybrid": 3.18, "r²SCAN+rVV10": 2.07, "rev-vdW-DF2": 1.46, "r²SCAN+rVV10 with spin–orbit coupling": 2.05, "G₀W₀ from r²SCAN, on HSE06's structure": 3.02}, "valence_band_from_the_vacuum_eV": {"HSE06": -6.43, "screened hybrid": -6.95, "r²SCAN+rVV10": -6.27, "rev-vdW-DF2": -6.16, "r²SCAN+rVV10 with spin–orbit coupling": -6.24}, "static_screening_length_in_r²SCAN+rVV10_Å": 40.1, "carriers_trapped_by_the_perfect_sheet": {"about": "In the same cells and methods, the sheet with no defect was searched for a pair of holes or of electrons that traps itself, from joined atoms and broken bonds, and in HSE06 for a single carrier, from a few distortions. A positive depth means that they are lower trapped than in the band, and a negative one that the state is metastable. No barrier to trapping was calculated, and none of this was checked against a measurement.", "states": [{"carriers": "a hole", "structure_in_HSE06": "No bond is made or broken. The largest moment is 0.09 μB, on Se.", "transition": "(+1/0)", "above_the_valence_band_eV": {"HSE06": -0.24, "screened hybrid": 0.2}}, {"carriers": "two holes", "structure_in_HSE06": "One In lies 1.09 Å outwards from a site of In, with 3 Se at 2.52 Å. One In lies 1.09 Å outwards from a site of In, with 3 Se at 2.52 Å. Those two sites are 2.80 Å apart, one above the other.", "transition": "(+2/0)", "above_the_valence_band_eV": {"HSE06": -0.41, "screened hybrid": -0.05, "r²SCAN+rVV10": -0.74}}]}, "formation_energy_eV_per_formula_unit": {"HSE06": -1.29, "r²SCAN+rVV10": -1.2, "rev-vdW-DF2": -0.89}}, "formation_energy_when_neutral_eV": {"caution": "Some of these results are doubtful; see the notes after them.", "from H₂ gas and solid In (I4/mmm)": {"HSE06": 2.08, "r²SCAN+rVV10": 2.07, "rev-vdW-DF2": 1.8}, "on the two limits": "They are lower bounds, since a guest's own compounds with the host's elements may form first, which can raise them by several eV.", "In-rich, with H from H₂ gas": {"HSE06": 2.08, "r²SCAN+rVV10": 2.07, "rev-vdW-DF2": 1.8}, "Se-rich, with H from H₂ gas": {"HSE06": 0.79, "r²SCAN+rVV10": 0.87, "rev-vdW-DF2": 0.91}, "notes_on_the_results": {"caution": ["At the charge 0, r²SCAN+rVV10 has another shape or spin than HSE06, and rev-vdW-DF2 starts from that."]}}, "energy_to_part_it_into_its_two_neutral_defects_eV": {"HSE06": 2.69, "r²SCAN+rVV10": 2.48, "rev-vdW-DF2": 2.19}, "charge_with_the_Fermi_level_at_mid_gap": {"HSE06": "0", "screened hybrid": "0", "r²SCAN+rVV10": "0", "rev-vdW-DF2": "0"}, "charges_stable_within_the_gap": {"HSE06": [2, 0], "screened hybrid": [2, 0, -1, -2]}, "charge_transition_levels": [{"transition": "(+2/+1)", "from_the_vacuum_eV": {"HSE06": -6.13, "screened hybrid": -6.31, "r²SCAN+rVV10": -6.33, "rev-vdW-DF2": -6.37, "r²SCAN+rVV10 with spin–orbit coupling": -6.34}, "above_the_valence_band_eV": {"HSE06": 0.31, "screened hybrid": 0.63, "r²SCAN+rVV10": -0.07, "rev-vdW-DF2": -0.21, "r²SCAN+rVV10 with spin–orbit coupling": -0.1}, "below_the_conduction_band_eV": {"HSE06": 1.96, "screened hybrid": 2.54, "r²SCAN+rVV10": 2.14, "rev-vdW-DF2": 1.68, "r²SCAN+rVV10 with spin–orbit coupling": 2.15}, "notes_on_the_results": {"caution": ["At the charge +1, r²SCAN+rVV10 has another shape or spin than HSE06, and rev-vdW-DF2 starts from that. In HSE06 the charge +1 is never the lowest (negative U)."]}}, {"transition": "(+1/0)", "caution": "Some of these results are doubtful; see the notes after them.", "from_the_vacuum_eV": {"HSE06": -6.35, "screened hybrid": -6.41, "r²SCAN+rVV10": -6.35, "rev-vdW-DF2": -6.28, "r²SCAN+rVV10 with spin–orbit coupling": -6.34}, "above_the_valence_band_eV": {"HSE06": 0.09, "screened hybrid": 0.54, "r²SCAN+rVV10": -0.08, "rev-vdW-DF2": -0.12, "r²SCAN+rVV10 with spin–orbit coupling": -0.1}, "below_the_conduction_band_eV": {"HSE06": 2.18, "screened hybrid": 2.64, "r²SCAN+rVV10": 2.15, "rev-vdW-DF2": 1.58, "r²SCAN+rVV10 with spin–orbit coupling": 2.14}, "notes_on_the_results": {"caution": ["At the charge +1, r²SCAN+rVV10 has another shape or spin than HSE06, and rev-vdW-DF2 starts from that. At the charge 0, r²SCAN+rVV10 has another shape or spin than HSE06, and rev-vdW-DF2 starts from that. In HSE06 the charge +1 is never the lowest (negative U)."]}}, {"transition": "(0/-1)", "from_the_vacuum_eV": {"HSE06": -4.13, "screened hybrid": -4.25, "r²SCAN+rVV10": -4.15, "rev-vdW-DF2": -4.35, "r²SCAN+rVV10 with spin–orbit coupling": -4.15}, "above_the_valence_band_eV": {"HSE06": 2.31, "screened hybrid": 2.7, "r²SCAN+rVV10": 2.12, "rev-vdW-DF2": 1.81, "r²SCAN+rVV10 with spin–orbit coupling": 2.09}, "below_the_conduction_band_eV": {"HSE06": -0.04, "screened hybrid": 0.48, "r²SCAN+rVV10": -0.04, "rev-vdW-DF2": -0.34, "r²SCAN+rVV10 with spin–orbit coupling": -0.04}, "notes_on_the_results": {"caution": ["At the charge 0, r²SCAN+rVV10 has another shape or spin than HSE06, and rev-vdW-DF2 starts from that. At the charge -1, r²SCAN+rVV10 has another shape or spin than HSE06, and rev-vdW-DF2 starts from that."]}}, {"transition": "(-1/-2)", "caution": "Some of these results are doubtful; see the notes after them.", "from_the_vacuum_eV": {"HSE06": -3.97, "screened hybrid": -3.99, "r²SCAN+rVV10": -3.89, "rev-vdW-DF2": -4.04, "r²SCAN+rVV10 with spin–orbit coupling": -3.88}, "above_the_valence_band_eV": {"HSE06": 2.47, "screened hybrid": 2.96, "r²SCAN+rVV10": 2.38, "rev-vdW-DF2": 2.11, "r²SCAN+rVV10 with spin–orbit coupling": 2.36}, "below_the_conduction_band_eV": {"HSE06": -0.2, "screened hybrid": 0.22, "r²SCAN+rVV10": -0.31, "rev-vdW-DF2": -0.65, "r²SCAN+rVV10 with spin–orbit coupling": -0.31}, "notes_on_the_results": {"caution": ["At the charge -1, r²SCAN+rVV10 has another shape or spin than HSE06, and rev-vdW-DF2 starts from that."]}}, {"transition": "(+2/0)", "caution": "Some of these results are doubtful; see the notes after them.", "from_the_vacuum_eV": {"HSE06": -6.24, "screened hybrid": -6.36, "r²SCAN+rVV10": -6.34, "rev-vdW-DF2": -6.32, "r²SCAN+rVV10 with spin–orbit coupling": -6.34}, "above_the_valence_band_eV": {"HSE06": 0.2, "screened hybrid": 0.59, "r²SCAN+rVV10": -0.07, "rev-vdW-DF2": -0.17, "r²SCAN+rVV10 with spin–orbit coupling": -0.1}, "below_the_conduction_band_eV": {"HSE06": 2.07, "screened hybrid": 2.59, "r²SCAN+rVV10": 2.14, "rev-vdW-DF2": 1.63, "r²SCAN+rVV10 with spin–orbit coupling": 2.15}, "notes_on_the_results": {"caution": ["At the charge 0, r²SCAN+rVV10 has another shape or spin than HSE06, and rev-vdW-DF2 starts from that."]}}], "agreement_of_the_methods": "HSE06, r²SCAN+rVV10 and rev-vdW-DF2 agree on the sign of the formation energy from the elements, and span 0.28 eV, or 13% of the largest. HSE06, screened hybrid, r²SCAN+rVV10 and rev-vdW-DF2 agree on its charge at mid-gap. From the vacuum, the 4 functionals' (+2/+1) levels span 0.24 eV, or 11% of HSE06's gap. From the vacuum, the 4 functionals' (+1/0) levels span 0.13 eV, or 6% of HSE06's gap. From the vacuum, the 4 functionals' (0/-1) levels span 0.22 eV, or 10% of HSE06's gap. From the vacuum, the 4 functionals' (-1/-2) levels span 0.15 eV, or 7% of HSE06's gap. From the vacuum, the 4 functionals' (+2/0) levels span 0.12 eV, or 5% of HSE06's gap.", "states": [{"charge": 2, "method": "HSE06", "net_spin_μB": 0, "structure": "One Se lies 1.83 Å inwards and 0.68 Å sideways from a site of Se, with 3 In at 2.52, 2.68 and 2.93 Å. One Se lies 1.27 Å from the sheet's middle plane, in a hollow, with 3 In at 2.65, 2.75 and 2.79 Å. One H lies 1.18 Å beyond the sheet's outer plane of atoms, leaning from its nearest atom, with 1 Se at 1.47 Å. A site of In is empty, and around it In–Se is 5.03 Å, against 4.68 Å in the perfect sheet. A site of Se is empty, and around it In–In is 4.13 Å, against 4.04 Å in the perfect sheet. Of the host's atoms, these have drawn apart: In–In from 2.80 to 3.97 Å. The sheet bends by 0.6 Å across the cell.", "Bader_charges_e": ["Se -0.83", "Se -0.80", "H -0.04"], "one_electron_levels_in_the_gap_eV": {"HSE06": ["2.09: empty, 54% on Se, 45% on In"], "r²SCAN+rVV10 with spin–orbit coupling": ["1.75 (×2): empty", "1.99 (×2): empty"]}, "charge_correction_eV": 2.75, "nearest_atoms": ["Se 0.61 2.41 -0.87", "Se -1.37 -0.97 -1.09", "H 2.82 -2.02 -3.96", "Se 2.00 -1.46 -2.88", "In 2.29 3.51 -2.39", "In -0.51 -0.47 1.37", "In 1.63 3.11 1.50", "In -3.96 -0.10 -0.79", "In -1.92 -3.69 -0.91", "In -2.12 3.48 -0.92", "In 4.09 -0.24 -1.73", "In 2.04 -3.81 -1.47", "Se 4.03 -4.93 -2.76", "Se 6.13 -1.41 -2.87", "Se -0.28 1.84 2.73", "Se -5.80 -1.30 -2.29", "Se -3.92 -4.67 -2.37", "Se -3.84 2.05 -2.31", "Se -0.14 -4.80 -2.53", "Se -2.03 5.52 -2.55", "In -2.29 3.34 1.85"], "next_states_found": [{"higher_by_eV": {"HSE06": 0.28}, "net_spin_μB": 0, "structure": "One Se lies 1.03 Å inwards and 0.52 Å sideways from a site of Se, with 3 In at 2.62, 2.70 and 2.73 Å. One Se lies 1.92 Å inwards and 0.64 Å sideways from a site of Se, with 4 In at 2.55, 2.75, 2.92 and 3.14 Å. One H lies 1.12 Å beyond the sheet's outer plane of atoms, leaning from its nearest atom, with 1 Se at 1.47 Å. A site of In is empty, and around it Se–Se is 3.87 Å, against 4.04 Å in the perfect sheet. Of the host's atoms, these have drawn apart: In–In from 2.80 to 4.29 Å. The sheet bends by 0.5 Å across the cell."}]}, {"charge": 1, "method": "HSE06", "net_spin_μB": 1, "structure": "One Se lies 1.26 Å inwards and 0.65 Å sideways from a site of Se, with 3 In at 2.67, 2.72 and 2.75 Å. One H lies 1.10 Å beyond the sheet's outer plane of atoms, leaning from its nearest atom, with 1 Se at 1.47 Å. A site of In is empty, and around it Se–Se is 4.03 Å, against 4.04 Å in the perfect sheet. The two sites are 2.64 Å apart. The sheet bends by 0.3 Å across the cell.", "largest_moments_μB": ["Se 0.27", "In 0.18", "In 0.13", "Se 0.10", "Se 0.09", "Se 0.06"], "Bader_charges_e": ["Se -0.78", "H -0.04"], "one_electron_levels_in_the_gap_eV": {"HSE06": ["0.78: down, empty, 61% on Se, 38% on In"], "r²SCAN+rVV10 with spin–orbit coupling": ["0.06: filled", "0.27: empty", "2.01 (×2): empty"]}, "charge_correction_eV": 0.69, "nearest_atoms": ["Se 1.31 0.08 1.32", "H -3.07 -0.86 3.87", "Se -2.19 -0.29 2.85", "Se -0.15 3.11 2.12", "In 0.33 0.74 -1.08", "In 1.81 -2.57 1.00", "In 3.86 1.06 0.99", "In -4.25 0.97 1.65", "In -2.17 -2.66 1.49", "Se -4.19 -3.76 2.75", "Se -6.27 -0.23 2.82", "Se 5.73 -0.17 2.42", "Se 3.81 -3.56 2.44", "Se 3.87 3.20 2.54", "Se -0.02 -3.68 2.58", "In 1.91 4.53 1.39"], "next_states_found": [{"higher_by_eV": {"HSE06": 0.14}, "net_spin_μB": 1, "structure": "One Se lies 0.94 Å from the sheet's middle plane, in a hollow, with 3 In at 2.63, 2.68 and 2.77 Å. One In lies 1.60 Å outwards and 0.12 Å sideways from a site of In, with 3 Se at 2.66 and 2.68 (×2) Å. From it, that site's other neighbours are 1 In at 4.50 Å. One Se lies 1.29 Å from the sheet's middle plane, in a hollow, with 3 In at 2.67, 2.74 and 2.77 Å. One H lies 1.16 Å beyond the sheet's outer plane of atoms, leaning from its nearest atom, with 1 Se at 1.47 Å. A site of In is empty, and around it In–Se is 5.01 Å, against 4.68 Å in the perfect sheet. A site of Se is empty. A site of Se is empty, and around it In–In is 4.13 Å, against 4.04 Å in the perfect sheet. The sheet bends by 0.5 Å across the cell."}, {"higher_by_eV": {"HSE06": 0.32}, "net_spin_μB": 1, "structure": "One Se lies 1.10 Å inwards and 0.53 Å sideways from a site of Se, with 3 In at 2.63 and 2.71 (×2) Å. One Se lies 0.89 Å from the sheet's middle plane, in a hollow, with 4 In at 2.69, 2.74, 2.81 and 2.99 Å. One In lies 1.63 Å outwards and 0.19 Å sideways from a site of In, with 3 Se at 2.66 (×2) and 2.74 Å. From it, that site's other neighbours are 1 In at 4.83 Å. One H lies 1.09 Å beyond the sheet's outer plane of atoms, leaning from its nearest atom, with 1 Se at 1.47 Å. A site of In is empty, and around it Se–Se is 3.94 Å, against 4.04 Å in the perfect sheet. A site of Se is empty, and around it In–In is 4.68 Å, against 4.04 Å in the perfect sheet. The sheet bends by 0.5 Å across the cell."}]}, {"charge": 0, "method": "HSE06", "net_spin_μB": 0, "structure": "One Se lies 1.29 Å inwards and 0.71 Å sideways from a site of Se, with 3 In at 2.68, 2.72 and 2.76 Å. One H lies 1.04 Å beyond the sheet's outer plane of atoms, leaning from its nearest atom, with 1 Se at 1.47 Å. A site of In is empty, and around it Se–Se is 4.08 Å, against 4.04 Å in the perfect sheet. The two sites are 2.65 Å apart. The sheet bends by 0.3 Å across the cell.", "Bader_charges_e": ["Se -0.77", "H -0.06"], "one_electron_levels_in_the_gap_eV": {"HSE06": ["0.06: filled, 67% on Se, 33% on In", "0.28: filled, 74% on Se, 25% on In"], "r²SCAN+rVV10 with spin–orbit coupling": ["0.06 (×2): filled", "0.19 (×2): filled"]}, "nearest_atoms": ["Se 1.29 0.11 1.34", "H -3.10 -0.86 3.82", "Se -2.18 -0.30 2.82", "In 0.33 0.77 -1.07", "Se -0.09 3.21 2.68", "In 1.81 -2.53 1.02", "In 3.86 1.07 1.04", "In -2.16 -2.65 1.48", "In -4.22 1.02 1.62", "Se -4.17 -3.77 2.74", "Se -6.23 -0.23 2.79", "Se 5.76 -0.19 2.44", "Se 3.82 -3.56 2.44", "Se 3.93 3.19 2.60", "Se 0.00 -3.68 2.58", "In 1.83 4.45 1.56", "In -2.06 4.46 1.68"], "next_states_found": [{"higher_by_eV": {"HSE06": 0.04}, "net_spin_μB": 0, "structure": "One H lies 1.06 Å beyond the sheet's outer plane of atoms, leaning from its nearest atom, with 1 Se at 1.47 Å. A site of In is empty, and around it Se–Se is 3.34 and 3.91 (×2) Å, against 4.04 Å in the perfect sheet. Of the host's atoms, these have drawn together: In–Se from 4.68 to 2.85 Å (×2). The sheet bends by 0.3 Å across the cell."}]}, {"charge": -1, "method": "HSE06", "net_spin_μB": 1, "structure": "One H lies 1.01 Å beyond the sheet's outer plane of atoms, leaning from its nearest atom, with 1 Se at 1.47 Å. A site of In is empty, and around it Se–Se is 3.68, 3.80 and 3.97 Å, against 4.04 Å in the perfect sheet.", "largest_moments_μB": ["In 0.38", "Se 0.17", "Se 0.13", "Se 0.13", "Se 0.08"], "Bader_charges_e": ["H -0.07"], "one_electron_levels_in_the_gap_eV": {"HSE06": ["0.08: up, filled, 69% on Se, 31% on In", "0.21: up, filled, 63% on Se, 37% on In", "0.32: up, filled, 70% on Se, 30% on In", "1.15: up, filled, 61% on Se, 39% on In", "0.11: down, filled, 70% on Se, 30% on In", "0.27: down, filled, 63% on Se, 37% on In", "0.38: down, filled, 73% on Se, 26% on In", "2.17: down, empty, 56% on Se, 44% on In"], "r²SCAN+rVV10 with spin–orbit coupling": ["0.06: filled", "0.13: filled", "0.21 (×2): filled", "0.33: filled", "0.38: filled", "1.25: filled", "1.82: empty"]}, "charge_correction_eV": 0.67, "nearest_atoms": ["H 1.49 -0.88 -3.70", "Se 0.55 -0.32 -2.72", "Se -3.17 -0.12 -1.97", "In -1.67 0.83 0.86", "Se -1.48 3.09 -2.58", "In 0.51 -2.69 -1.40", "In 2.59 0.94 -1.44", "Se 2.55 -3.81 -2.68", "Se 4.59 -0.29 -2.69", "In -3.43 4.33 -1.49", "In -5.47 0.89 -1.31", "In 0.45 4.37 -1.52", "In -3.51 -2.58 -1.30"]}, {"charge": -2, "method": "HSE06", "net_spin_μB": 0, "structure": "One H lies 0.99 Å beyond the sheet's outer plane of atoms, leaning from its nearest atom, with 1 Se at 1.47 Å. A site of In is empty, and around it Se–Se is 3.98 (×2) and 4.00 Å, against 4.04 Å in the perfect sheet.", "Bader_charges_e": ["H -0.08"], "one_electron_levels_in_the_gap_eV": {"HSE06": ["0.13: filled, 63% on Se, 37% on In", "0.26: filled, 72% on Se, 27% on In", "0.29: filled, 61% on Se, 39% on In", "0.52: filled, 80% on Se, 20% on In", "0.98: filled, 61% on Se, 39% on In"], "r²SCAN+rVV10 with spin–orbit coupling": ["0.05 (×4): filled", "0.14 (×2): filled", "0.29 (×2): filled", "0.34 (×2): filled", "0.67 (×2): filled", "1.06 (×2): filled"]}, "charge_correction_eV": 2.71, "nearest_atoms": ["H 1.46 -0.84 -3.61", "Se 0.53 -0.31 -2.59", "In -1.30 0.76 0.73", "Se -3.44 -0.32 -2.71", "Se -1.45 3.15 -2.72", "In 2.56 0.88 -1.26", "In 0.52 -2.65 -1.26", "Se 4.56 -0.31 -2.57", "Se 2.55 -3.80 -2.57", "In -5.39 0.79 -1.50", "In -3.38 4.27 -1.50", "In 0.44 4.29 -1.45", "In -3.50 -2.53 -1.45"]}], "lowest_neutral_shapes_of_the_search": [{"method": "r²SCAN+rVV10, roughly, in the small cell", "above_the_lowest_eV": 0.0, "net_spin_μB": 0, "structure": "One H lies 1.02 Å beyond the sheet's outer plane of atoms, leaning from its nearest atom, with 1 Se at 1.47 Å. A site of In is empty, and around it Se–Se is 3.29, 3.79 and 3.84 Å, against 4.01 Å in the perfect sheet. Of the host's atoms, these have drawn together: In–Se from 4.67 to 2.84 Å and In–Se from 4.67 to 2.86 Å."}, {"method": "r²SCAN+rVV10, roughly, in the small cell", "above_the_lowest_eV": 0.2, "net_spin_μB": 0, "structure": "One Se lies 1.24 Å inwards and 0.66 Å sideways from a site of Se, with 3 In at 2.68 and 2.71 (×2) Å. One H lies 0.98 Å beyond the sheet's outer plane of atoms, leaning from its nearest atom, with 1 Se at 1.47 Å. A site of In is empty, and around it Se–Se is 3.86 Å, against 4.01 Å in the perfect sheet. The two sites are 2.65 Å apart."}, {"method": "r²SCAN+rVV10, roughly, in the small cell", "above_the_lowest_eV": 0.2, "net_spin_μB": 0, "structure": "One Se lies 1.22 Å inwards and 0.63 Å sideways from a site of Se, with 3 In at 2.68 and 2.71 (×2) Å. One H lies 0.93 Å beyond the sheet's outer plane of atoms, leaning from its nearest atom, with 1 Se at 1.47 Å. A site of In is empty, and around it Se–Se is 3.83 Å, against 4.01 Å in the perfect sheet. The two sites are 2.65 Å apart."}, {"method": "r²SCAN+rVV10, roughly, in the small cell", "above_the_lowest_eV": 0.23, "net_spin_μB": 0, "structure": "One In lies 1.12 Å inwards and 0.40 Å sideways from a site of In, with 5 Se at 2.72, 2.77 (×2) and 2.86 (×2) Å. One H lies 0.91 Å beyond the sheet's outer plane of atoms, in line with a site of Se along the normal, with 1 Se at 1.47 Å. A site of In is empty, and around it Se–Se is 3.43 and 3.59 (×2) Å, against 4.01 Å in the perfect sheet. The two sites are 2.78 Å apart, one above the other."}], "run_times": ["r²SCAN+rVV10 single point in our DFT code (36 atoms): 12 s on 4 vCPUs (AMD EPYC).", "r²SCAN+rVV10 rough relaxations of the search, up to eight in turn, in our DFT code, 17 runs (36 atoms): 40 to 892 s each on 4 vCPUs (AMD EPYC 9755).", "relaxations with a learned potential, and not DFT (36 atoms): 12 s on one shared H100.", "relaxations with the learned potential PET-MAD, and not DFT (36 atoms): 160 s on 16 vCPUs (AMD EPYC).", "r²SCAN+rVV10 single point in our DFT code, 5 runs (144 atoms): 93 to 219 s each on 16 vCPUs (AMD EPYC, AMD EPYC 9755, Intel Xeon 6975P-C).", "r²SCAN+rVV10 relaxation in our DFT code, 8 runs (144 atoms): 309 to 532 s each on 16 vCPUs (AMD EPYC 9755, Intel Xeon 6975P-C, Intel Xeon Platinum 8375C).", "r²SCAN+rVV10 relaxation in our DFT code, in which at least one calculation stopped for want of memory, 7 runs (144 atoms): 251 to 729 s each on 16 vCPUs (AMD EPYC 9755, Intel Xeon 6975P-C).", "r²SCAN+rVV10 relaxation in our DFT code, 7 runs (144 atoms): 22 to 39 s each on one H100.", "HSE06 single point in our DFT code (144 atoms): 19 s on one H100.", "HSE06 relaxation in our DFT code, 22 runs (144 atoms): 18 to 75 s each on one H100.", "HSE06 search for a lower electronic state in our DFT code, 6 runs (144 atoms): 70 to 88 s each on one H100.", "r²SCAN+rVV10 search for a lower electronic state in our DFT code, in which at least one calculation stopped for want of memory, 6 runs (144 atoms): 188 to 476 s each on 16 vCPUs (AMD EPYC 9755, Intel Xeon Platinum 8488C).", "r²SCAN+rVV10 search for a lower electronic state in our DFT code, 6 runs (144 atoms): 18 to 25 s each on one H100.", "screened hybrid single point in our DFT code (144 atoms): 60 s on one H200.", "screened hybrid single point with a search for a lower electronic state in our DFT code, 5 runs (144 atoms): 91 to 235 s each on one H100.", "rev-vdW-DF2 single point in our DFT code (144 atoms): 96 s on 16 vCPUs (AMD EPYC).", "rev-vdW-DF2 relaxation with a search for a lower electronic state in our DFT code, 5 runs (144 atoms): 274 to 1,211 s each on 16 vCPUs (AMD EPYC 9755, Intel Xeon 6975P-C, Intel Xeon Platinum 8488C).", "r²SCAN+rVV10 spin–orbit single point in our DFT code (144 atoms): 19 s on one H200.", "r²SCAN+rVV10 spin–orbit single point with a search for a lower electronic state in our DFT code, 5 runs (144 atoms): 20 to 69 s each on one H100.", "r²SCAN+rVV10 search for a lower electronic state in our DFT code, 2 runs (144 atoms): 985 to 1,059 s each on 16 vCPUs (AMD EPYC 9755, Intel Xeon 6975P-C).", "r²SCAN+rVV10 single point in our DFT code, in which at least one calculation stopped for want of memory, 2 runs (144 atoms): 229 to 290 s each on 16 vCPUs (AMD EPYC 9755, Intel Xeon 6975P-C).", "r²SCAN+rVV10 single point in our DFT code, 2 runs (144 atoms): 15 to 17 s each on one H100."]}